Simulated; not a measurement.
{"formula": "BaGe4O9", "space_group": "P321", "property": "point defect", "of": {"defect": "Sb on Ge's site", "site": ["Ge", "1a", 0, 0, 0]}, "method": {"name": "r²SCAN supercell at one k-point, searched from several starting structures in PBEsol, relaxed in VASP, given its energies by single points in our DFT code, corrected for its size, and set against HSE06's band edges", "program": "VASP 6.6.1 for the supercells' structures, with our DFT code for their energies, our DFT code for the band edges and the permittivity, and pydefect 0.10.1 for the correction", "known_error": "Twenty donors' levels were 0.15 eV from measured ones on average, but the seven deeper than 0.1 eV were 0.4 off and the worst 1.4; formation energies were 0.5 eV off for Schottky and Frenkel pairs, nearly all in halides, and a like calculation of neutral oxygen vacancies was 0.8 eV off. All those tests but the oxygen vacancies' had VASP's energies for the supercells, and not our DFT code's. The cells weren't relaxed again in our DFT code, which would usually change the energies only slightly."}, "notes": ["The remaining notes are on the crystal's structure and ground state.", "The gap in r²SCAN is typically 20 to 30% too narrow, by our tests."], "caution": "Some of these results are doubtful; see the notes after them.", "values": {"host_band_gap_eV": 5.2, "stable_charges": null, "transition_levels": [{"charges": "+1/0", "above_valence_band_eV": null, "below_conduction_band_eV": null}, {"charges": "0/-1", "above_valence_band_eV": null, "below_conduction_band_eV": null}], "formation_energy_with_fermi_level_at_valence_band_top_eV": {"+1": -3.13, "0": null, "-1": 5.69}, "formation_energy_with_fermi_level_in_mid_gap_eV": -0.53, "growth_for_these_energies": {"favours_the_defect": "most", "chemical_potentials_from_elements_at_0_K_eV": {"Sb": 0.0, "Ge": -0.91}, "in_equilibrium_with": ["solid Sb₂O₃ from the Materials Project", "solid BaSb₂O₆ from the Materials Project"]}, "unpaired_electrons": {"+1": 0, "0": 1, "-1": 0}}, "structure": {"cell": {"a": 11.649, "c": 4.755}, "sites": [["Ba", "3e", 0.332, 0, 0], ["Ge", "1a", 0, 0, 0], ["Ge", "2d", "1/3", "2/3", 0.1011], ["Ge", "3f", 0.821, 0, 0.5], ["Ge", "6g", 0.1498, 0.6625, 0.5916], ["O", "3f", 0.5179, 0, 0.5], ["O", "6g", 0.0636, 0.1519, 0.2352], ["O", "6g", 0.1115, 0.7868, 0.6916], ["O", "6g", 0.182, 0.5885, 0.8753], ["O", "6g", 0.2501, 0.5137, 0.3256]], "relaxed_in": "r²SCAN", "starting_structure": "a calculated one from the Materials Project"}, "ground_state": {"method": "r²SCAN", "program": "our DFT code", "energy_above_hull_meV_per_atom": 0, "magnetic_order": "none"}, "notes_on_the_results": {"notes": ["Charges from +1 to −1 were calculated, in a supercell of 84 atoms whose images lie 9.5 Å apart. There, at one mean-value k-point, away from Γ, VASP relaxed twelve defect structures with PBEsol, and then, with r²SCAN, the best at each charge that the defect held. A relaxation stops, often at its first step in the second functional, once it is predicted to gain under 4 meV more in the first or 8 meV in the second, and that gain is counted. One that runs out of steps may have up to 50 meV left. The size correction (after Kumagai and Oba) uses a static permittivity of 9.8 to 12.0 by axis. Of three sites it is on the one that is lowest at a charge of +1, by 0.22 and 0.37 eV in PBEsol. Its other charges were started only there, and on another site its levels may differ. Of the six sites that Ge has, only three were calculated.", "Aligned by the mean electrostatic potential, HSE06's valence-band top lies 0.82 eV below r²SCAN's, and its conduction-band bottom 0.34 eV above r²SCAN's, whose gap is 4.04 eV with the supercell's settings. Unless it is said below, a deep level stays put while those edges move, so its depth changes by that edge's shift.", "The formation energies and levels are from single points in our DFT code with r²SCAN, at the same k-point, on the structures that VASP relaxed: the perfect cell's and the defect's at charges of +1, 0 and −1, and also as the trapped electron distorts it. The elements' energies are our DFT code's too, as the chemical potentials are. The structures, the spins, the orbitals that decide which states count and the relaxation that follows a capture are VASP's. So are r²SCAN's own gap and band edges above.", "The charges' crossing (+1/−1) lies 4.41 eV above the valence-band top.", "At a charge of +1, it has 6 O at 1.98 Å, where Ge had 6 O at 1.90 Å. At a charge of −1, it has 6 O at 2.24 Å, where Ge had 6 O at 1.90 Å. At a charge of 0 the defect has the localised electron. 32% of its orbital is on one Sb, with 53% in all on six O nearby. The Sb's 6 bonds to O, of 1.98 Å, lengthen by 0.12 Å.", "The following capture's numbers are only for information, and aren't settled, since the energy of one of its two charges isn't. At a charge of 0 the defect can capture a hole from the valence-band top, which frees 4.20 eV. The atoms then move, by 2.4 amu^½ Å in mass-weighted distance, and give 1.37 eV to phonons, so the emission peaks at 2.82 eV. Of that relaxation, 0.36 eV is the correction for the cell's size, mostly for the ions' polarisation beyond it. The motion and its forces are only those within the cell. By the forces that set off that motion, the phonons' mean energy is 71 meV, and so the Huang–Rhys factor is 19. That makes the band 0.74 eV wide at half its height in the cold, and 0.79 eV at 300 K. The two states' parabolas cross 1.4 eV up, which is the classical barrier to capture without light. Any error in HSE06's gap passes into these energies.", "At a charge of 0 the electron is loosely trapped. In our tests such ones came out up to 1.1 eV deeper than in HSE06, so that charge's energy and levels aren't settled.", "These numbers aren't settled, and are only for information. The charges that came out stable are +1, 0 and −1. With the Fermi level at the valence-band top, the formation energy came out at 1.06 eV at a charge of 0. A localised carrier's energy is from an orbital of the distorted cell without it, and moves with its band edge from r²SCAN to HSE06. Counted from the valence-band top, the runs put the level (+1/0) at 4.20 eV and the level (0/−1) at 4.62 eV.", "O₂ is taken as no richer than at 1000 K and 1 bar, and all else is at 0 K. With the Fermi level less than 3.13 eV above the valence-band top its energy is below zero, so it would form until it had pushed the Fermi level back.", "Only the nearest neighbours are listed, so longer bonds may be left out. HSE06 often makes so wide a gap too narrow, by a few tenths of an eV or, in the widest, by over 2 eV, so levels may lie further from one edge or both than is given, and one just inside the true gap may be missed. The edges' error also passes into the formation energies of charged states, and of those with a shallow or localised carrier.", "The remaining notes are on the crystal's structure and ground state.", "The crystal's relaxation began in space group P3 with 42 atoms in the primitive cell, and ended within 0.03 Å of the higher symmetry of space group P321."]}, "run_times": {"this_property": ["Our DFT code, r²SCAN single point, 6 runs: from 21 s to 94 s (both of those: 84 atoms, 1 k-point, charged cell) on 4 vCPUs, summing to 5.9 min.", "Our DFT code, r²SCAN single point (42 atoms, 81 k-points): 27 s on 16 vCPUs (AMD EPYC).", "Our DFT code, HSE06 single point with band energies (42 atoms, 16 k-points, bands at 2 k-points): 5.9 min on 16 vCPUs (AMD EPYC).", "Our DFT code, r²SCAN single point with band energies (42 atoms, 45 k-points, bands at 4 k-points): 21 s on 16 vCPUs (AMD EPYC).", "Our DFT code, r²SCAN single point with band energies (42 atoms, 45 k-points, bands at 12 k-points): 2.6 min on 4 vCPUs (Intel Xeon).", "Our DFT code, r²SCAN DFPT Γ-point phonons, permittivity and Born charges with their ground state (42 atoms, 20 k-points, further k-points of its own for the field's response): 5.1 min on 16 vCPUs (AMD EPYC).", "pydefect, finite-size charge corrections, 16 runs: 2 to 5 s each on 4 vCPUs (AMD EPYC), summing to 41 s.", "Its runs, timed or not, include those on the perfect crystal, and any on an element, but not those behind its hull of competing phases."]}}